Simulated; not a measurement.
{"formula": "ZnAs2O4", "space_group": "P2_1/c", "property": "Raman spectrum", "method": {"name": "harmonic modes at Γ, from force constants by displacements in r²SCAN+rVV10, and Born charges and Raman tensors by perturbation theory in r²SCAN, with Placzek's formula for a powder's areas at 532 nm and 300 K, off resonance", "program": "The DFT code, with our own scripts for the modes, their symmetries and their areas", "known_error": "In our tests on 40 insulators, half of 110 measured Raman lines were met within 1.4%, and nine in ten within 7%; the line of largest area was the one that is measured strongest in 8 of 10 crystals (whose spectra we took from memory), and no efficiency was set against a measured one."}, "notes": ["Strongest means of largest area. Widths aren't calculated, and a narrow line may stand taller.", "Only a few kinds of bond are examined in naming a mode's motion, so it may also stretch others.", "The remaining notes are on the crystal's structure and ground state.", "The gap in r²SCAN+rVV10 is typically 20 to 30% too narrow, by our tests."], "structure": {"cell": {"a": 4.531, "b": 4.989, "c": 17.469, "beta": 91.07}, "sites": [["Zn", "4e", 0.2452, 0.0122, 0.2487], ["As", "4e", 0.0094, 0.7267, 0.0906], ["As", "4e", 0.4926, 0.7175, 0.9068], ["O", "4e", 0.0093, 0.2346, 0.8091], ["O", "4e", 0.1097, 0.6204, 0.9117], ["O", "4e", 0.3915, 0.6295, 0.0836], ["O", "4e", 0.496, 0.2372, 0.6936]], "relaxed_in": "r²SCAN+rVV10", "starting_structure": "a measured one from the Crystallography Open Database"}, "values": {"lines_allowed_by_symmetry": 42, "strongest_line_cm-1": 462, "strongest_line_percent_of_area": 39, "strongest_line_efficiency_1e-9_per_cm_per_sr": 470, "total_efficiency_1e-9_per_cm_per_sr": 1200, "lines": [{"frequency_cm-1": 24, "symmetry": "Ag", "area_percent_of_strongest": null, "kinetic_energy_and_motion": "As 44%, Zn 33%, O 24%"}, {"frequency_cm-1": 28, "symmetry": "Bg", "area_percent_of_strongest": null, "kinetic_energy_and_motion": "As 46%, Zn 32%, O 22%"}, {"frequency_cm-1": 51, "symmetry": "Bg", "area_percent_of_strongest": "<1", "kinetic_energy_and_motion": "As 53%, Zn 26%, O 22%"}, {"frequency_cm-1": 55, "symmetry": "Bg", "area_percent_of_strongest": 5, "kinetic_energy_and_motion": "As 70%, O 21%"}, {"frequency_cm-1": 61, "symmetry": "Ag", "area_percent_of_strongest": 6, "kinetic_energy_and_motion": "As 66%, O 20%"}, {"frequency_cm-1": 84, "symmetry": "Ag", "area_percent_of_strongest": 2, "kinetic_energy_and_motion": "As 53%, O 33%"}, {"frequency_cm-1": 97, "symmetry": "Bg", "area_percent_of_strongest": "<1", "kinetic_energy_and_motion": "As 41%, Zn 38%, O 21%"}, {"frequency_cm-1": 119, "symmetry": "Ag", "area_percent_of_strongest": "<1", "kinetic_energy_and_motion": "Zn 80%"}, {"frequency_cm-1": 122, "symmetry": "Ag", "area_percent_of_strongest": 18, "kinetic_energy_and_motion": "O 54%, As 31%"}, {"frequency_cm-1": 136, "symmetry": "Bg", "area_percent_of_strongest": "<1", "kinetic_energy_and_motion": "As 44%, O 30%, Zn 26%"}, {"frequency_cm-1": 150, "symmetry": "Ag", "area_percent_of_strongest": 34, "kinetic_energy_and_motion": "As 56%, O 25%, Zn 19%"}, {"frequency_cm-1": 165, "symmetry": "Ag", "area_percent_of_strongest": 4, "kinetic_energy_and_motion": "O 56%, Zn 25%, As 19%"}, {"frequency_cm-1": 177, "symmetry": "Bg", "area_percent_of_strongest": 1, "kinetic_energy_and_motion": "O 84%"}, {"frequency_cm-1": 198, "symmetry": "Bg", "area_percent_of_strongest": 1, "kinetic_energy_and_motion": "O 67%, Zn 17%, As 16%"}, {"frequency_cm-1": 203, "symmetry": "Ag", "area_percent_of_strongest": 5, "kinetic_energy_and_motion": "O 58%, As 28%"}, {"frequency_cm-1": 217, "symmetry": "Bg", "area_percent_of_strongest": 1, "kinetic_energy_and_motion": "As 64%, O 35%"}, {"frequency_cm-1": 220, "symmetry": "Ag", "area_percent_of_strongest": 18, "kinetic_energy_and_motion": "As 64%, O 33%"}, {"frequency_cm-1": 243, "symmetry": "Ag", "area_percent_of_strongest": "<1", "kinetic_energy_and_motion": "Zn 50%, As 33%, O 17%"}, {"frequency_cm-1": 255, "symmetry": "Bg", "area_percent_of_strongest": 7, "kinetic_energy_and_motion": "As 69%, O 23%"}, {"frequency_cm-1": 261, "symmetry": "Bg", "area_percent_of_strongest": "<1", "kinetic_energy_and_motion": "O 49%, Zn 35%, As 17%"}, {"frequency_cm-1": 266, "symmetry": "Ag", "area_percent_of_strongest": 3, "kinetic_energy_and_motion": "As 54%, O 37%"}, {"frequency_cm-1": 272, "symmetry": "Bg", "area_percent_of_strongest": "<1", "kinetic_energy_and_motion": "Zn 71%, As 24%"}, {"frequency_cm-1": 289, "symmetry": "Ag", "area_percent_of_strongest": 1, "kinetic_energy_and_motion": "O 64%, As 29%"}, {"frequency_cm-1": 303, "symmetry": "Bg", "area_percent_of_strongest": "<1", "kinetic_energy_and_motion": "O 50%, As 31%, Zn 19%"}, {"frequency_cm-1": 362, "symmetry": "Ag", "area_percent_of_strongest": 5, "kinetic_energy_and_motion": "O 74%, As 25%"}, {"frequency_cm-1": 374, "symmetry": "Bg", "area_percent_of_strongest": "<1", "kinetic_energy_and_motion": "O 74%, As 23%"}, {"frequency_cm-1": 462, "symmetry": "Ag", "area_percent_of_strongest": 100, "kinetic_energy_and_motion": "O 70%, As 30%; stretches As–O"}, {"frequency_cm-1": 462, "symmetry": "Bg", "area_percent_of_strongest": "<1", "kinetic_energy_and_motion": "O 70%, As 30%; stretches As–O"}, {"frequency_cm-1": 493, "symmetry": "Bg", "area_percent_of_strongest": "<1", "kinetic_energy_and_motion": "O 89%"}, {"frequency_cm-1": 505, "symmetry": "Ag", "area_percent_of_strongest": "<1", "kinetic_energy_and_motion": "O 87%"}, {"frequency_cm-1": 539, "symmetry": "Ag", "area_percent_of_strongest": "<1", "kinetic_energy_and_motion": "O 89%"}, {"frequency_cm-1": 547, "symmetry": "Ag", "area_percent_of_strongest": "<1", "kinetic_energy_and_motion": "O 86%"}, {"frequency_cm-1": 548, "symmetry": "Bg", "area_percent_of_strongest": 5, "kinetic_energy_and_motion": "O 83%, As 17%; stretches As–O"}, {"frequency_cm-1": 576, "symmetry": "Bg", "area_percent_of_strongest": "<1", "kinetic_energy_and_motion": "O 96%"}, {"frequency_cm-1": 594, "symmetry": "Ag", "area_percent_of_strongest": 7, "kinetic_energy_and_motion": "O 92%; stretches As–O"}, {"frequency_cm-1": 595, "symmetry": "Bg", "area_percent_of_strongest": "<1", "kinetic_energy_and_motion": "O 93%; stretches As–O"}, {"frequency_cm-1": 632, "symmetry": "Ag", "area_percent_of_strongest": "<1", "kinetic_energy_and_motion": "O 90%; stretches As–O"}, {"frequency_cm-1": 644, "symmetry": "Bg", "area_percent_of_strongest": "<1", "kinetic_energy_and_motion": "O 90%; stretches As–O"}, {"frequency_cm-1": 756, "symmetry": "Ag", "area_percent_of_strongest": "<1", "kinetic_energy_and_motion": "O 91%; stretches As–O"}, {"frequency_cm-1": 760, "symmetry": "Bg", "area_percent_of_strongest": 4, "kinetic_energy_and_motion": "O 91%; stretches As–O"}, {"frequency_cm-1": 794, "symmetry": "Bg", "area_percent_of_strongest": "<1", "kinetic_energy_and_motion": "O 86%; stretches As–O"}, {"frequency_cm-1": 802, "symmetry": "Ag", "area_percent_of_strongest": 26, "kinetic_energy_and_motion": "O 87%; stretches As–O"}], "optical_modes_by_where_symmetry_allows_them": {"Raman": "21Ag + 21Bg", "infrared": "20Au + 19Bu"}, "mean_electronic_permittivity": 3.83}, "ground_state": {"method": "r²SCAN+rVV10", "program": "dft", "energy_above_hull_meV_per_atom": 0, "magnetic_order": "none"}, "notes_on_the_results": {"notes": ["Its lines under 50 cm⁻¹ aren't counted among the strongest, in the shares or in the efficiencies. They lie close to the laser's own line, and their areas go nearly as the inverse square of an unsure frequency. As calculated, and in percent of the strongest line above 50 cm⁻¹, those areas are under 1 at 24 and under 1 at 28 cm⁻¹.", "In the vibration at 462 cm⁻¹, with the largest move of an atom taken as 0.1 Å, the first-order changes of length include −0.01 to +0.08 Å for As–O (1.76 to 1.82 Å long, and changing most at 1.80).", "For the three strongest lines above 50 cm⁻¹, the sites with at least 15% of the kinetic energy are: O3 (35%), O2 (35%), As2 (15%) and As1 (15%) in the Ag line at 462 cm⁻¹; As1 (51%) and Zn (19%) in the Ag line at 150 cm⁻¹; O4 (49%) and O1 (38%) in the Ag line at 802 cm⁻¹. An element's sites are numbered in the structure's order.", "A separate calculation of its harmonic spectrum, by frozen waves, found no imaginary mode at its own wavevectors.", "The remaining notes are on the crystal's structure and ground state.", "An estimate puts this formula's other structure higher. It rests on a stored DFT result in the DFT code's r²SCAN+D4, shifted by a fit to the scale of the DFT code's r²SCAN+rVV10. Only the shift depends on a structure that a learned potential relaxed."]}, "run_times": {"this_property": ["r²SCAN+rVV10 finite-difference Γ-point phonons with their ground state (28 atoms, 24 k-points): 4.0 min on 16 vCPUs (AMD EPYC).", "r²SCAN DFPT permittivity and Born charges with their ground state (28 atoms, 24 k-points, further k-points of its own for the field's response): 60 s on 4 vCPUs (AMD EPYC).", "r²SCAN DFPT Raman tensors and χ⁽²⁾ with their ground state (28 atoms, 16 k-points, 40-point k-mesh for the density and further k-points of its own for the field's response): 3.1 min on 16 vCPUs (AMD EPYC).", "Together these used 2.0 vCPU-hours."]}}